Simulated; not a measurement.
{"formula": "BaAl2Ge2O8", "space_group": "C2/c", "property": "point defect", "of": {"defect": "Ge vacancy", "site": ["Ge", "8f", 0.1389, 0.0693, 0.8946]}, "method": {"name": "r²SCAN supercell at one k-point, searched from several starting structures in PBEsol, corrected for its size, and set against HSE06's band edges", "program": "VASP 6.6.1, with our DFT code for the band edges and the permittivity, and pydefect 0.10.1 for the correction", "known_error": "This sort of defect wasn't checked systematically, but donors' levels deeper than 0.1 eV were 0.4 eV from measured ones on average, and anion vacancies' 0.6 eV; formation energies were 0.5 eV off for Schottky and Frenkel pairs, nearly all in halides, and a like calculation of neutral oxygen vacancies was 0.8 eV off."}, "notes": ["Only the nearest neighbours are listed, so longer bonds may be left out.", "The remaining notes are on the crystal's structure and ground state.", "A real form can lie above another if it is made at high pressure or temperature. DFT can also misrank two forms, as r²SCAN puts rutile above anatase, and hcp Co above bcc.", "The gap in r²SCAN is typically 20 to 30% too narrow, by our tests."], "caution": "Some of these results are doubtful; see the notes after them.", "values": {"stable_charges": null, "transition_levels": null, "formation_energy_with_fermi_level_at_valence_band_top_eV": null, "formation_energy_with_fermi_level_in_mid_gap_eV": null}, "structure": {"cell": {"a": 13.64, "b": 13.405, "c": 8.829, "beta": 100.95}, "sites": [["Ba", "8f", 0.1843, 0.2497, 0.2112], ["Al", "8f", 0.0769, 0.1308, 0.5255], ["Al", "8f", 0.1367, 0.4305, 0.8914], ["Ge", "8f", 0.0769, 0.3677, 0.5228], ["Ge", "8f", 0.1389, 0.0693, 0.8946], ["O", "8f", 0.0518, 0.3742, 0.9916], ["O", "8f", 0.0524, 0.1238, 0.9919], ["O", "8f", 0.1053, 0.2489, 0.4606], ["O", "8f", 0.1226, 0.4408, 0.3889], ["O", "8f", 0.1267, 0.059, 0.3921], ["O", "8f", 0.142, 0.1192, 0.7142], ["O", "8f", 0.1425, 0.3809, 0.7107], ["O", "8f", 0.249, 0.3826, 0.9987]], "relaxed_in": "r²SCAN", "starting_structure": "a measured one from the Crystallography Open Database"}, "ground_state": {"method": "r²SCAN", "program": "our DFT code", "energy_above_hull_meV_per_atom": 8, "magnetic_order": "none"}, "notes_on_the_results": {"notes": ["Charges from +2 to −4 were calculated, in a supercell of 104 atoms whose images lie 12.1 Å apart. There, at one mean-value k-point, away from Γ, VASP relaxed 57 defect structures with PBEsol, and then, with r²SCAN, the best at each charge that the defect held. A relaxation stops, often at its first step in the second functional, once it is predicted to gain under 4 meV more in the first or 8 meV in the second, and that gain is counted. One that runs out of steps may have up to 50 meV left. The size correction (after Kumagai and Oba) uses a static permittivity of 6.1 to 9.1 by axis. Of two sites it is on the one that is lowest at a charge of −4, by 0.91 eV in PBEsol. Its other charges were started only there, and on another site its levels may differ.", "The band edges are HSE06's, by our DFT code, 5.9 eV apart. Aligned by the mean electrostatic potential, HSE06's valence-band top lies 0.84 eV below r²SCAN's, and its conduction-band bottom 0.32 eV above r²SCAN's, whose gap is 4.77 eV with the supercell's settings. Unless it is said below, a deep level stays put while those edges move, so its depth changes by that edge's shift.", "The defect's levels aren't settled, since at a charge of −2 a run didn't finish or didn't settle.", "The study goes on without counting those runs of the defect, so none of the numbers below is settled. As the Fermi level rises through the gap, the defect's charge goes from +2 to +1, then 0, then −1, then −2, then −3, then −4. (+2/+1) lies 0.29 eV above the valence-band top and 5.63 eV below the conduction-band bottom. (+1/0) lies 2.03 eV above the valence-band top and 3.89 eV below the conduction-band bottom. (0/−1) lies 3.27 eV above the valence-band top and 2.65 eV below the conduction-band bottom. (−1/−2) lies 3.51 eV above the valence-band top and 2.42 eV below the conduction-band bottom. (−2/−3) lies 4.01 eV above the valence-band top and 1.92 eV below the conduction-band bottom. (−3/−4) lies 4.90 eV above the valence-band top and 1.03 eV below the conduction-band bottom.", "At a charge of −4, one O atom nearby moves 1.8 Å away from the site, and then has 1 Al at 1.76 Å and 1 Ge at 1.85 Å, while one other O atom moves 1.3 Å away from the site. At a charge of −3, with one unpaired electron and 78% of the atoms' spin on one O, one O atom nearby moves 1.8 Å away from the site, and then has 1 Al at 1.76 Å and 1 Ge at 1.85 Å, while one other O atom moves 1.2 Å away from the site. At a charge of −2, one O atom nearby moves 1.7 Å away from the site, and then has 1 Al at 1.76 Å, 1 Ge at 1.84 Å and 1 Ba at 2.64 Å, while 3 other O atoms move 1.0 to 1.2 Å, and two O have formed a bond of 1.51 Å. At a charge of −1, with one unpaired electron and 97% of the atoms' spin on two O, one O atom nearby moves 3.1 Å, into the empty site, and then has 1 O at 1.38 Å. At a charge of 0, one O atom nearby moves 2.1 Å, into the empty site, and then has 2 O at 1.46 to 1.48 Å, while one other O atom moves 1.5 Å.", "Formation energy, not settled: 5.64 eV with the Fermi level in mid-gap (3.32 eV at the valence-band top and −2.38 eV at the conduction-band bottom), under the conditions of growth that favour the defect most, with a chemical potential, counted from the element at 0 K, of −3.54 eV for Ge, in equilibrium with O₂ gas at 1000 K and 1 bar, solid Ba₃Al₁₀GeO₂₀ (structure by analogy) and solid BaGeO₃ from OQMD. Under the conditions that favour it least, it costs 3.54 eV more. Where the energy is below zero, the defect would form until it had moved the Fermi level.", "At a charge of −1 the defect can capture a hole from the valence-band top, which frees 3.27 eV. Its luminescence isn't settled, since its levels aren't, so these numbers are only for information. The atoms then rearrange, by 9.5 amu^½ Å in mass-weighted distance, and give 2.50 eV to phonons, so the emission peaks at 0.77 eV. Of that relaxation, 0.35 eV is the correction for the cell's size, mostly for the ions' polarisation beyond it. The motion and its forces are only those within the cell. An atom moves by 1.5 Å or more, so that distance is too long if a like site lies nearer. By the forces that set off that motion, the phonons' mean energy is 23 meV, and so the Huang–Rhys factor is 109. That makes the band 0.56 eV wide at half its height in the cold, and 0.87 eV at 300 K. The two states' parabolas cross 0.06 eV up, which is the classical barrier to capture without light. Any error in HSE06's gap passes into these energies.", "At a charge of 0 and −2 at least one starting structure didn't settle, or rearranged the whole cell, and is left out. At a charge of −2 or above, the vacancy's holes can bond the anions around it in many ways. So further starting structures brought those anions together, or moved one towards the empty site. The most promising new structures, if any, were also relaxed in r²SCAN, and count where it finds them clearly lower. A still lower one isn't ruled out. That near the valence-band top, and at so high a charge, (+2/+1) may not lie in the gap at all, given the error of the correction for the cell's size.", "The remaining notes are on the crystal's structure and ground state.", "The crystal lies 8 meV per atom above another structure of this formula, one built by analogy with a form of BaAl₂Si₂O₈, in space group P2_1/c."]}, "run_times": {"this_property": ["Our DFT code, r²SCAN single point (52 atoms, 12 k-points): 11 s on 16 vCPUs (AMD EPYC).", "Our DFT code, HSE06 single point (52 atoms, 8 k-points): 2.9 min on 32 vCPUs (AMD EPYC).", "Our DFT code, r²SCAN single point with band energies (52 atoms, 30 k-points, bands at 4 k-points): 19 s on 16 vCPUs (AMD EPYC).", "Our DFT code, r²SCAN DFPT Γ-point phonons, permittivity and Born charges with their ground state (52 atoms, 12 k-points, further k-points of its own for the field's response): 3.9 min on 16 vCPUs (AMD EPYC).", "pydefect, finite-size charge corrections, 49 runs: 2 to 6 s each on 4 vCPUs, summing to 2.0 min.", "Its runs, timed or not, include those on the perfect crystal, and any on an element, but not those behind its hull of competing phases."]}}